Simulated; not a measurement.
{"step": "CHOH* → CH* + OH*", "face": "Ir(111)", "about": "Part of a network of reactions for the thermal atomic layer deposition of Ir on itself. The slab was cut from the crystal at rev-vdW-DF2's lattice (a = 3.859 Å), and is 11.1 Å thick, with its lowest 67% of atoms held. In rev-vdW-DF2's tests of this slab with Cl, CO and an adatom, a finer k-mesh than the energies' moved an energy of adsorption by up to 0.02 eV (1.0%), a wider cell (where the site was the same) by 0.05 eV (2.3%), and more held layers by 0.06 eV (2.9%), where the percentages are of those energies' mean size.", "method": "Plane-wave PAW DFT in our DFT code. rev-vdW-DF2 made the structures and vibrations, from starts that learned potentials proposed, and r²SCAN+rVV10, optB88-vdW and RPBE are single points on those structures. optB88-vdW is close kin to rev-vdW-DF2, so their agreement shows little, and RPBE has no dispersion, so it binds large fragments too weakly. A star marks what is adsorbed. Each fragment is alone in its cell on a clean face, where a film that grows is crowded and rough. Energies are electronic, with no zero-point energy unless they say so. The slab is Ir96, with its lowest 64 atoms held, in a cell of 1.03 nm² by 27.5 Å, with a dipole correction. Its k-mesh is 2×2 shifted for structures and 3×3 shifted for energies, which are extrapolated from a Gaussian smearing of 0.2 eV. Each energy had a search for lower electronic states. rev-vdW-DF2's also tested for a magnet, and the other methods have spin only where it found one. Wavenumbers are with the slab held still, so by the reduced mass the stretch of a bond to one of its atoms is too low, by up to about half where that atom is much the lighter. Reactants and products are each at their lowest found, and apart, from runs that aren't among those timed here. Atoms count as bonded within 1.22 times the sum of their covalent radii plus 0.1 Å, and hollows of different stacking aren't told apart.", "search": "The learned potential PET-MAD began 18 scans and 40 guesses with the bonds half made, and refined the lowest, which it also tried at 24 other places. DFT tried 1 of the lowest paths, and a lower one may exist. Moves between sites and conformers are taken to be faster than the step. One calculator jumped between all these structures, which is the likely cause of any warning on its trajectory's energy.", "known_errors": ["Against 15 barriers of small molecules on Ru, Rh, Ir and NiAl, derived from measurements (three are those of functionals that match molecular beams, one of them RPBE), the mean absolute error was 0.41 eV (46% of the mean size) in rev-vdW-DF2, 0.50 (55%) in r²SCAN+rVV10, 0.35 (39%) in optB88-vdW and 0.16 (18%) in RPBE. On average rev-vdW-DF2 put the 7 from the gas 0.56 eV (77%) too low, the 5 splittings on the surface 0.29 eV (31%) too low and the 3 recombinations 0.28 eV (22%) too high. In rev-vdW-DF2, 29 differences between them of over 0.2 eV (0.87 on average) were 58% off, and 86% had the right sign. So rev-vdW-DF2 missed our pass mark (0.2 eV and 25%, with differences under 50% off and 85% right in sign). RPBE met it. Trends between faces are barely tested. No measured case had a halogen, a precursor or a large ligand, or was on Mo or a silicide.", "A random 162 steps were searched again on PET-MAD alone, about three times as hard and from another seed. In rev-vdW-DF2 its top was over 0.1 eV lower (about 14% of a typical barrier) in 24, and that much higher in 11. Only 10 of the lower ones were converged saddles that lead to the products, and those were at most 0.5 eV lower.", "As a test of the program alone, VASP made r²SCAN+rVV10 single points on the same structures for 1099 steps of smaller fragments without spin. Its barriers differed from our DFT code's by a mean 0.004 eV (0.6% of their mean size), and by at most 0.03."], "outcome": "The top is a saddle that was converged on DFT's forces, with a negative curvature along its mode. DFT relaxations from its two sides gave the structures before and after it. Those could stop at 0.05 eV/Å, so either may be a shelf and no true minimum.", "top_above_the_reactants_eV": {"rev-vdW-DF2": 0.59, "r²SCAN+rVV10": 0.56, "optB88-vdW": 0.62, "RPBE": 0.78, "range": "0.22 eV, 35% of their mean size (0.06 eV without RPBE)"}, "reaction_energy_eV": {"rev-vdW-DF2": -0.32, "r²SCAN+rVV10": -0.46, "optB88-vdW": -0.25, "RPBE": -0.06, "range": "0.40 eV, 147% of their mean size (0.21 eV without RPBE)", "signs": "agree"}, "rates": {"about": "By transition-state theory, at kT/h over the highest in free energy of the top and the two sides, with no tunnelling, diffusion or count of equivalent paths. Where two fragments meet, a constant is per site, and is to be multiplied by both coverages. The adsorbate's atoms vibrate harmonically on a rigid slab, with imaginary modes and those under 50 cm⁻¹ raised to that, which understates the entropy of what is loosely bound.", "°C": [200, 300, 400], "forward": {"rev-vdW-DF2_zero_point_change_to_the_top_eV": -0.08, "rev-vdW-DF2_prefactor_over_the_top_at_300_°C_per_s": "1.0e+12", "log10_rate_constant_per_s": {"rev-vdW-DF2": [6.5, 7.5, 8.2], "r²SCAN+rVV10": [6.9, 7.8, 8.5], "optB88-vdW": [6.3, 7.3, 8.1], "RPBE": [4.5, 5.9, 6.8], "range": [2.4, 1.9, 1.7], "range_without_RPBE": [0.6, 0.5, 0.4]}}, "backward": {"rev-vdW-DF2_zero_point_change_to_the_top_eV": -0.01, "rev-vdW-DF2_prefactor_over_the_top_at_300_°C_per_s": "9.2e+12", "log10_rate_constant_per_s": {"rev-vdW-DF2": [3.3, 5.0, 6.3], "r²SCAN+rVV10": [2.3, 4.2, 5.5], "optB88-vdW": [3.8, 5.5, 6.6], "RPBE": [4.2, 5.7, 6.8], "range": [1.9, 1.5, 1.3], "range_without_RPBE": [1.5, 1.3, 1.1]}}}, "in_rev-vdW-DF2": {"apart": {"CHOH*": "C to 1 Ir", "CH*": "C to 3 Ir", "OH*": "O to 2 Ir"}, "along_the_path": {"before": {"eV_against_the_top_on_the_structures_mesh": -0.45, "parting_C1–O3_Å": 1.47, "bonded": "C to 2 Ir; O to 1 Ir"}, "top": {"eV_against_the_top_on_the_structures_mesh": 0.0, "parting_C1–O3_Å": 2.06, "bonded": "C to 2 Ir; O to 1 Ir"}, "after": {"eV_against_the_top_on_the_structures_mesh": -0.76, "parting_C1–O3_Å": 3.18, "bonded": "C to 3 Ir; O to 1 Ir"}}, "at_the_top": {"bonds_to_the_slab_Å": {"C1–Ir(s)": [1.97, 1.97], "O3–Ir(s)": [2.07]}, "own_bonds_Å": {"C1–H2": 1.09, "O3–H4": 0.98}, "bader_charge_e": -0.47, "bader_charges_e": {"C1": -0.22, "H2": 0.12, "O3": -0.91, "H4": 0.54}, "work_function_eV": {"clean": 5.75, "with_it": 5.41}, "d_band_centre_of_the_bonded_atoms_when_clean_eV": -2.13, "largest_move_of_a_slab_atom_Å": 0.13, "wavenumbers_cm-1": "341i 165 177 433 465 581 641 765 839 847 3055 3578", "structure_Å": "C1 0.00 0.00 1.50; H2 -0.02 -0.31 2.55; O3 -0.04 1.98 2.08; H4 0.85 2.16 2.42; Ir(s) -1.39 0.01 0.11; Ir(s) 1.39 0.00 0.12; Ir(s) -0.01 2.44 0.06"}}, "run_times": ["a search for a fragment's poses with the learned potential PET-MAD (100 atoms): 173 s on 16 vCPUs (AMD EPYC).", "a search for a step's saddles with the learned potential PET-MAD (100 atoms): 1,139 s on 16 vCPUs (AMD EPYC).", "rev-vdW-DF2 search for a saddle and its ends in our DFT code, with the learned potential PET-MAD choosing the steps (100 atoms): 486 s on 16 vCPUs (AMD EPYC).", "rev-vdW-DF2 relaxation of a slab in our DFT code (96 atoms): 58 s on 16 vCPUs (AMD EPYC).", "rev-vdW-DF2 single point on a slab in our DFT code, with a search for lower electronic states, 3 runs (96 to 100 atoms): 30 to 457 s each on 16 vCPUs (AMD EPYC).", "r²SCAN+rVV10 single point on a slab in our DFT code, with a search for lower electronic states, 2 runs (96 to 100 atoms): 206 to 207 s each on 16 vCPUs (AMD EPYC).", "optB88-vdW single point on a slab in our DFT code, with a search for lower electronic states, 2 runs (96 to 100 atoms): 52 to 64 s each on 16 vCPUs (AMD EPYC).", "RPBE single point on a slab in our DFT code, with a search for lower electronic states, 2 runs (96 to 100 atoms): 39 to 52 s each on 16 vCPUs (AMD EPYC).", "rev-vdW-DF2 force constants of an adsorbate by finite differences in our DFT code (100 atoms): 497 s on 16 vCPUs (AMD EPYC)."]}